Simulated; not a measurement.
{"formula": "LaNiSn3", "space_group": "Pmn2_1", "property": "Bader charges", "method": {"name": "r²SCAN, with Bader's analysis of the density", "program": "our DFT code", "known_error": "In our tests on over 100 crystals, our DFT code's and VASP's mean charges of an element differed by 0.01 e in the median, and by about 0.3 e at most, in perchlorates, where our DFT code's match a calculation with all the electrons."}, "notes": ["Sites are numbered by element in the order of the structure's list, and are given only where an element's atoms differ by 0.05 e or more.", "A Bader charge is not an oxidation state: in a salt it's usually smaller, and in an alloy it also counts how the atoms share the space.", "Our own script averages the atoms' charges, and gives any maximum of the density on a bond between two like atoms of a non-metal or metalloid to those atoms.", "Electrons between the atoms, as in an electride, count as an atom's unless the density has a maximum there.", "The values leave out spin–orbit coupling."], "values": {"mean_charges_e": {"La": 1.41, "Ni": -0.63, "Sn": -0.26}, "charges_of_unlike_sites_e": {"Sn1": -0.5, "Sn2": -0.14}, "mean_basin_volumes_Å3": {"La": 23.4, "Ni": 16.4, "Sn": 27.2}}, "structure": {"cell": {"a": 6.656, "b": 5.995, "c": 6.079}, "sites": [["La", "2a", 0, 0.132, 0], ["Ni", "2a", 0, 0.6013, 0.2377], ["Sn", "2a", 0, 0.8946, 0.5293], ["Sn", "4b", 0.2391, 0.3431, 0.4455]], "relaxed_in": "r²SCAN", "starting_structure": "a calculated one from the Alexandria database"}, "ground_state": {"method": "r²SCAN", "program": "our DFT code", "energy_above_hull_meV_per_atom": 40, "magnetic_order": "none"}, "notes_on_the_results": {"notes": ["The remaining notes are on the crystal's structure and ground state.", "The crystal lies 40 meV per atom above another structure of this formula, one from OQMD in space group Cmmm."]}, "run_times": {"this_property": ["Our DFT code, r²SCAN single point with Bader charges (10 atoms, 360 k-points): 56 s on 4 vCPUs (AMD EPYC)."]}}